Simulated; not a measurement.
{"formula": "CeZn2", "space_group": "Imma", "property": "optical response and colour of a metal", "method": {"name": "r²SCAN", "program": "dft", "known_error": "In our tests on 21 metals, its reflectance near 633 nm missed the measured one by 4 percentage points in the median, but by 19 to 28 in copper, TiN and AuAl₂, and in an earlier test by 38 in VN."}, "notes": ["The spectrum is that of independent particles, without local fields or spin–orbit coupling. The free electrons' damping isn't calculated, but taken as 0.1 eV. The transitions between bands are smeared by 0.1 eV, and their lifetimes, which would smooth peaks and dips, are left out.", "A reflectance is a flat surface's at normal incidence, and the colour is that of its mirror reflection in daylight. They and ε are means over polarisations. The film is free-standing and has that mean ε, and the sunlight is AM1.5G. The sphere is far smaller than the wavelength, and a value for a range is a mean over photon energy.", "The lowest plasmon is taken as the first energy at which ε₁ rises through zero with an ε₂ under 2, or under 5 if that zero is sharp. The strongest peak of energy loss can lie far higher. Over 8 eV ε₁ often grazes zero, so the plasmon can be many eV wide, and another zero could have counted. Its energy hasn't been tested against measurement.", "The remaining notes are on the crystal's structure and ground state.", "r²SCAN leaves the 4f electron of trivalent Ce at the Fermi level, which can make an insulator a metal. A partly filled 4f shell has several states in r²SCAN, and a calculation can end in one that is up to 0.1 eV per atom above the lowest.", "r²SCAN can give a metal moments that are too large, or that the real one lacks, and can choose the wrong order."], "caution": "Some of these results are doubtful; see the notes after them.", "values": {"unscreened_plasma_energy_of_free_electrons_eV": 2.68, "least_unscreened_plasma_energy_over_polarisations_eV": 2.57, "polarisation_of_plasmon_and_onset": "along b", "lowest_plasmon_eV": 13.07, "interband_onset_eV": null, "reflectance_percent": {"450 nm": 53, "550 nm": 59, "633 nm": 62, "650 nm": 62}, "permittivity_at_633_nm": {"ε1": -7.3, "ε2": 20}, "interband_ε2": {"0.5 eV": 62, "0.75 eV": 52, "1 eV": 40, "1.25 eV": 30, "1.5 eV": 27, "2 eV": 19, "3 eV": 8.9, "5 eV": 7.4}, "plasmonic_quality_−ε1/ε2_at_633_nm": 0.36, "colour_CIELAB": {"L*": 81, "a*": 0, "b*": 6, "C*": 6}, "sunlight_absorbed_by_an_opaque_piece_percent": 39, "daylight_through_a_10_nm_film_percent": 26, "width_of_hyperbolic_range_eV": 0.0, "absorption_of_a_small_sphere_in_water_um2_per_um3": {"400 to 700 nm": 20, "700 to 1350 nm": 5.0}, "mean_interband_ε2_from_800_to_2500_nm": 41}, "structure": {"cell": {"a": 4.617, "b": 7.463, "c": 7.379}, "sites": [["Ce", "4e", 0, 0.25, 0.0453], ["Zn", "8h", 0, 0.0633, 0.6638]], "relaxed_in": "r²SCAN", "starting_structure": "a measured one from the Crystallography Open Database"}, "ground_state": {"method": "r²SCAN", "program": "dft", "energy_above_hull_meV_per_atom": 0, "magnetic_order": "antiferromagnetic", "kind_of_order_is_decided_in_this_method": false}, "notes_on_the_results": {"notes": ["The free electrons' plasma energy is 2.68 eV (2.6 along a, 2.7 along b and 2.7 along c). The plasmon is given for light polarised along b, where the crystal conducts best. That polarisation's ε₁ first rises through zero at 0.66 eV, but with an ε₂ of 56 that is too damped to count as a plasmon. The lowest zero that is sharp, or has little loss, is the plasmon at 13.07 eV.", "For light polarised along b, the ε₂ of the transitions between bands is already over 1 at 0.3 eV, the lowest energy that is looked at, so no onset is given. A clear window, in which it stays under 1 just above the plasmon, is looked for only where the plasmon lies under 5 eV.", "At 633 nm, depending on the polarisation, it reflects 58% along a, 64% along b and 62% along c, a contrast of 6 points.", "The absorption of a small sphere of it in water has no strong, clear peak between 0.5 and 5 eV, but rises to 71 μm² per μm³ by 5 eV. The sphere's plasmon needs ε₁ near −3.5 and a small ε₂.", "From 2.91 eV to 4.13 eV, ε₁ is negative for one polarisation and positive for another, and that is the widest of several such stretches. But to count as hyperbolic it has to be larger in size than ε₂ in both, and no such range is 0.05 eV wide. Within that stretch it comes nearest at 3.36 eV, where ε is 2.5 + 9.4i along a, −3.4 + 8.0i along b and −3.1 + 7.9i along c.", "These are the figures of the magnetic order that is given, and can change much with that order. The plasma energy and colour can be far off if the moments are false. Correlation, which makes the electrons of a narrow f band heavier, is left out, so the real plasma energies are probably lower. Its magnetic order, with its orbitals, has less symmetry than the structure, and so adds to any difference between polarisations. Domains, or warmth, would average that part out. r²SCAN misplaces the f levels of Ce, so the transitions from or to them are unreliable.", "The remaining notes are on the crystal's structure and ground state.", "The magnetic order is undecided, since the lowest states are too close to rank with confidence.", "In its magnetic order, a distortion strains the crystal by up to 0.3%, which is averaged out in the structure that is given."]}, "run_times": {"this_property": ["r²SCAN single point with independent-particle optics, with its SCF unconverged (12 atoms, 384 k-points, 121 empty bands, spin-polarised): 3.0 min on 16 vCPUs (AMD EPYC).", "r²SCAN single point with independent-particle optics (12 atoms, 384 k-points, 121 empty bands, spin-polarised): 56 min on 32 vCPUs (AMD EPYC).", "Together these used 31 vCPU-hours."]}}